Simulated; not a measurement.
{"material": "amorphous Zn₁O₀.₇₃N₀.₁₈ on 4H-SiC", "family": "amorphous insulators on GaN and silicon carbide", "design": {"channel": "4H-SiC", "host": "Zn", "guest": null, "share": 0.3, "nitrogen": 0.2}, "what": "one periodic stack of amorphous Zn₁O₀.₇₃N₀.₁₈ and 4H-SiC(0001), with two interfaces", "formula": "Zn73C120H24N16O61Si120", "method": "Quenched from the melt with the learned potential PET-MAD, and partly relaxed in r²SCAN with the channel's inner planes held. The barriers use this stack's line-up, HSE06 edges for the channel, and dielectric-dependent PBE0 edges for the vibrating glass. The channel is two mirrored halves, whose backs are capped with hydrogen and face each other across a gap.", "check_against_measurements": {"summary": "Barriers for holes were compared with 18 photoemission values from three groups, mostly of simple oxides on GaN. A change of insulator within one group's values was 0.63 eV off, against 1.03 eV for predicting no change, but among the metal oxides alone it was hardly better than predicting no change. Barriers for electrons failed the same check (1.6 eV off, no better than no change), and oxynitrides, the interface's own dipole and the other properties are unchecked.", "properties": {"barrier for holes": {"bar": "missed, with an error in a change of 0.63 eV, where 0.5 was allowed and predicting no change gives 1.03", "least_change_taken_as_resolved": "0.65 eV"}}, "failed": {"barrier for electrons": "an error in a change of 1.63 eV, against a bar of 0.50 and 1.60 for predicting no change"}}, "known_limit": "Against 12 measured cases on GaN and SiC, ten of this method's conduction edges were within about 0.8 eV, as often high as low. MgO's was about 3 eV too low, and that of an oxide of Al and Ti 1.5 eV too high. So a change in the barrier for electrons between insulators was no better than predicting none.", "caveats": ["By our own rule, a cell is partly crystallised if its cations' strongest Bragg peak is over half a perfect crystal's. Glassy ones have 0.15 to 0.4 of it, and some lie between.", "The hybrid's gaps of these glasses can miss those of real films by about 2 eV either way. Silica's is 9.9 eV against a measured 8.9 (Afanas'ev and Stesmans, 2000), and MgO's barriers on GaN are 2.3 eV for holes and 0.1 for electrons, against a measured 1.2 and 2.8 (Supardan and colleagues, 2019)."], "quench_ps": 15.3, "partly_crystallised": false, "strongest_bragg_peak_of_the_cations": 0.302, "barriers_ev": {"electrons": -1.895, "holes": 0.917}, "r2scan_gap_at_one_k_point_ev": 1.214, "largest_force_left_ev_angstrom": 0.102, "structure_from_learned_potential": {"lattice_angstrom": [[9.228, 5.328, 0.0], [-9.228, 5.328, 0.0], [0.0, 0.0, 48.363]], "sites_fractional": [["Si", 0.0001, 0.504, 0.5664], ["Si", 0.1667, 0.838, 0.5666], ["Si", 0.0008, 0.0025, 0.5667], ["Si", 0.1657, 0.3354, 0.5671], ["Si", 0.3284, 0.6702, 0.566], ["Si", 0.3323, 0.1689, 0.5652], ["Si", 0.499, 0.5026, 0.5654], ["Si", 0.6616, 0.8322, 0.5656], ["Si", 0.5, 0.002, 0.567], ["Si", 0.6668, 0.3332, 0.5688], ["Si", 0.8295, 0.6665, 0.5691], ["Si", 0.8309, 0.1646, 0.5672], ["C", 0.1643, 0.6704, 0.5532], ["C", 0.3337, 0.0019, 0.5535], ["C", 0.1652, 0.1692, 0.5534], ["C", 0.3304, 0.5024, 0.5536], ["C", 0.4972, 0.8346, 0.5534], ["C", 0.5011, 0.3351, 0.5539], ["C", 0.6668, 0.6685, 0.5536], ["C", 0.8318, 0.9993, 0.5541], ["C", 0.6665, 0.1672, 0.5541], ["C", 0.8316, 0.5016, 0.5548], ["C", 0.9977, 0.8338, 0.5545], ["C", 0.9982, 0.3339, 0.5545], ["Si", 0.166, 0.6674, 0.5144], ["Si", 0.3335, 0.0001, 0.5145], ["Si", 0.1662, 0.1672, 0.5144], ["Si", 0.3325, 0.5002, 0.5146], ["Si", 0.4995, 0.8336, 0.5144], ["Si", 0.5008, 0.3337, 0.5147], ["Si", 0.6673, 0.667, 0.5146], ["Si", 0.8331, 0.9999, 0.5147], ["Si", 0.6667, 0.167, 0.515], ["Si", 0.8327, 0.5003, 0.5153], ["Si", 0.9992, 0.8328, 0.5151], ["Si", 0.9994, 0.3333, 0.5149], ["C", 0.1667, 0.5, 0.5017], ["C", 0.3333, 0.8333, 0.5017], ["C", 0.1667, 1.0, 0.5017], ["C", 0.3333, 0.3333, 0.5017], ["C", 0.5, 0.6667, 0.5017], ["C", 0.5, 0.1667, 0.5017], ["C", 0.6667, 0.5, 0.5017], ["C", 0.8333, 0.8333, 0.5017], ["C", 0.6667, 1.0, 0.5017], ["C", 0.8333, 0.3333, 0.5017], ["C", 0.0, 0.6667, 0.5017], ["C", 0.0, 0.1667, 0.5017], ["Si", 0.1667, 0.5, 0.4625], ["Si", 0.3333, 0.8333, 0.4625], ["Si", 0.1667, 1.0, 0.4625], ["Si", 0.3333, 0.3333, 0.4625], ["Si", 0.5, 0.6667, 0.4625], ["Si", 0.5, 0.1667, 0.4625], ["Si", 0.6667, 0.5, 0.4625], ["Si", 0.8333, 0.8333, 0.4625], ["Si", 0.6667, 1.0, 0.4625], ["Si", 0.8333, 0.3333, 0.4625], ["Si", 0.0, 0.6667, 0.4625], ["Si", 0.0, 0.1667, 0.4625], ["C", 0.1667, 0.6667, 0.4495], ["C", 0.3333, 0.0, 0.4495], ["C", 0.1667, 0.1667, 0.4495], ["C", 0.3333, 0.5, 0.4495], ["C", 0.5, 0.8333, 0.4495], ["C", 0.5, 0.3333, 0.4495], ["C", 0.6667, 0.6667, 0.4495], ["C", 0.8333, 0.0, 0.4495], ["C", 0.6667, 0.1667, 0.4495], ["C", 0.8333, 0.5, 0.4495], ["C", 0.0, 0.8333, 0.4495], ["C", 0.0, 0.3333, 0.4495], ["Si", 0.1667, 0.6667, 0.4104], ["Si", 0.3333, 0.0, 0.4104], ["Si", 0.1667, 0.1667, 0.4104], ["Si", 0.3333, 0.5, 0.4104], ["Si", 0.5, 0.8333, 0.4104], ["Si", 0.5, 0.3333, 0.4104], ["Si", 0.6667, 0.6667, 0.4104], ["Si", 0.8333, 0.0, 0.4104], ["Si", 0.6667, 0.1667, 0.4104], ["Si", 0.8333, 0.5, 0.4104], ["Si", 0.0, 0.8333, 0.4104], ["Si", 0.0, 0.3333, 0.4104], ["C", 1.0, 0.5, 0.3975], ["C", 0.1667, 0.8333, 0.3975], ["C", 0.0, 0.0, 0.3975], ["C", 0.1667, 0.3333, 0.3975], ["C", 0.3333, 0.6667, 0.3975], ["C", 0.3333, 0.1667, 0.3975], ["C", 0.5, 0.5, 0.3975], ["C", 0.6667, 0.8333, 0.3975], ["C", 0.5, 1.0, 0.3975], ["C", 0.6667, 0.3333, 0.3975], ["C", 0.8333, 0.6667, 0.3975], ["C", 0.8333, 0.1667, 0.3975], ["Si", 1.0, 0.5, 0.3584], ["Si", 0.1667, 0.8333, 0.3584], ["Si", 0.0, 0.0, 0.3584], ["Si", 0.1667, 0.3333, 0.3584], ["Si", 0.3333, 0.6667, 0.3584], ["Si", 0.3333, 0.1667, 0.3584], ["Si", 0.5, 0.5, 0.3584], ["Si", 0.6667, 0.8333, 0.3584], ["Si", 0.5, 1.0, 0.3584], ["Si", 0.6667, 0.3333, 0.3584], ["Si", 0.8333, 0.6667, 0.3584], ["Si", 0.8333, 0.1667, 0.3584], ["C", 0.1667, 0.6667, 0.3453], ["C", 0.3333, 0.0, 0.3453], ["C", 0.1667, 0.1667, 0.3453], ["C", 0.3333, 0.5, 0.3453], ["C", 0.5, 0.8333, 0.3453], ["C", 0.5, 0.3333, 0.3453], ["C", 0.6667, 0.6667, 0.3453], ["C", 0.8333, 0.0, 0.3453], ["C", 0.6667, 0.1667, 0.3453], ["C", 0.8333, 0.5, 0.3453], ["C", 0.0, 0.8333, 0.3453], ["C", 0.0, 0.3333, 0.3453], ["H", 0.1667, 0.6667, 0.3232], ["H", 0.3333, 0.0, 0.3232], ["H", 0.1667, 0.1667, 0.3232], ["H", 0.3333, 0.5, 0.3232], ["H", 0.5, 0.8333, 0.3232], ["H", 0.5, 0.3333, 0.3232], ["H", 0.6667, 0.6667, 0.3232], ["H", 0.8333, 0.0, 0.3232], ["H", 0.6667, 0.1667, 0.3232], ["H", 0.8333, 0.5, 0.3232], ["H", 0.0, 0.8333, 0.3232], ["H", 0.0, 0.3333, 0.3232], ["Si", 0.9955, 0.4954, 0.0013], ["Si", 0.1651, 0.8321, 0.9996], ["Si", 0.0013, 0.9999, 0.9986], ["Si", 0.1652, 0.3359, 0.9993], ["Si", 0.3349, 0.6692, 0.9986], ["Si", 0.3325, 0.1639, 0.0004], ["Si", 0.4958, 0.4977, 0.9999], ["Si", 0.6704, 0.8371, 0.9999], ["Si", 0.5027, 0.0015, 0.0004], ["Si", 0.6644, 0.33, 0.0007], ["Si", 0.8316, 0.666, 0.9971], ["Si", 0.8341, 0.1669, 0.0008], ["C", 0.1656, 0.6653, 0.0123], ["C", 0.3324, 0.9981, 0.013], ["C", 0.1667, 0.1679, 0.0121], ["C", 0.3323, 0.5012, 0.0126], ["C", 0.5012, 0.8339, 0.0128], ["C", 0.4985, 0.3322, 0.0128], ["C", 0.6654, 0.6655, 0.0118], ["C", 0.8363, 0.0013, 0.013], ["C", 0.6679, 0.1672, 0.0137], ["C", 0.8301, 0.4997, 0.0126], ["C", 0.9981, 0.8318, 0.0119], ["C", 0.9999, 0.3323, 0.0137], ["Si", 0.1669, 0.6667, 0.0517], ["Si", 0.3328, 0.9994, 0.052], ["Si", 0.1664, 0.1668, 0.0516], ["Si", 0.3332, 0.5005, 0.0518], ["Si", 0.5, 0.8331, 0.0518], ["Si", 0.4997, 0.3333, 0.0521], ["Si", 0.6667, 0.6664, 0.0514], ["Si", 0.8341, 0.0001, 0.052], ["Si", 0.6669, 0.1668, 0.0524], ["Si", 0.8326, 0.5005, 0.0518], ["Si", 0.9992, 0.8328, 0.0514], ["Si", 0.0003, 0.3331, 0.0524], ["C", 0.1667, 0.5, 0.065], ["C", 0.3333, 0.8333, 0.065], ["C", 0.1667, 1.0, 0.065], ["C", 0.3333, 0.3333, 0.065], ["C", 0.5, 0.6667, 0.065], ["C", 0.5, 0.1667, 0.065], ["C", 0.6667, 0.5, 0.065], ["C", 0.8333, 0.8333, 0.065], ["C", 0.6667, 1.0, 0.065], ["C", 0.8333, 0.3333, 0.065], ["C", 0.0, 0.6667, 0.065], ["C", 0.0, 0.1667, 0.065], ["Si", 0.1667, 0.5, 0.1041], ["Si", 0.3333, 0.8333, 0.1041], ["Si", 0.1667, 1.0, 0.1041], ["Si", 0.3333, 0.3333, 0.1041], ["Si", 0.5, 0.6667, 0.1041], ["Si", 0.5, 0.1667, 0.1041], ["Si", 0.6667, 0.5, 0.1041], ["Si", 0.8333, 0.8333, 0.1041], ["Si", 0.6667, 1.0, 0.1041], ["Si", 0.8333, 0.3333, 0.1041], ["Si", 0.0, 0.6667, 0.1041], ["Si", 0.0, 0.1667, 0.1041], ["C", 0.1667, 0.6667, 0.1172], ["C", 0.3333, 0.0, 0.1172], ["C", 0.1667, 0.1667, 0.1172], ["C", 0.3333, 0.5, 0.1172], ["C", 0.5, 0.8333, 0.1172], ["C", 0.5, 0.3333, 0.1172], ["C", 0.6667, 0.6667, 0.1172], ["C", 0.8333, 0.0, 0.1172], ["C", 0.6667, 0.1667, 0.1172], ["C", 0.8333, 0.5, 0.1172], ["C", 0.0, 0.8333, 0.1172], ["C", 0.0, 0.3333, 0.1172], ["Si", 0.1667, 0.6667, 0.1562], ["Si", 0.3333, 0.0, 0.1562], ["Si", 0.1667, 0.1667, 0.1562], ["Si", 0.3333, 0.5, 0.1562], ["Si", 0.5, 0.8333, 0.1562], ["Si", 0.5, 0.3333, 0.1562], ["Si", 0.6667, 0.6667, 0.1562], ["Si", 0.8333, 0.0, 0.1562], ["Si", 0.6667, 0.1667, 0.1562], ["Si", 0.8333, 0.5, 0.1562], ["Si", 0.0, 0.8333, 0.1562], ["Si", 0.0, 0.3333, 0.1562], ["C", 1.0, 0.5, 0.1691], ["C", 0.1667, 0.8333, 0.1691], ["C", 0.0, 0.0, 0.1691], ["C", 0.1667, 0.3333, 0.1691], ["C", 0.3333, 0.6667, 0.1691], ["C", 0.3333, 0.1667, 0.1691], ["C", 0.5, 0.5, 0.1691], ["C", 0.6667, 0.8333, 0.1691], ["C", 0.5, 1.0, 0.1691], ["C", 0.6667, 0.3333, 0.1691], ["C", 0.8333, 0.6667, 0.1691], ["C", 0.8333, 0.1667, 0.1691], ["Si", 1.0, 0.5, 0.2082], ["Si", 0.1667, 0.8333, 0.2082], ["Si", 0.0, 0.0, 0.2082], ["Si", 0.1667, 0.3333, 0.2082], ["Si", 0.3333, 0.6667, 0.2082], ["Si", 0.3333, 0.1667, 0.2082], ["Si", 0.5, 0.5, 0.2082], ["Si", 0.6667, 0.8333, 0.2082], ["Si", 0.5, 1.0, 0.2082], ["Si", 0.6667, 0.3333, 0.2082], ["Si", 0.8333, 0.6667, 0.2082], ["Si", 0.8333, 0.1667, 0.2082], ["C", 0.1667, 0.6667, 0.2213], ["C", 0.3333, 0.0, 0.2213], ["C", 0.1667, 0.1667, 0.2213], ["C", 0.3333, 0.5, 0.2213], ["C", 0.5, 0.8333, 0.2213], ["C", 0.5, 0.3333, 0.2213], ["C", 0.6667, 0.6667, 0.2213], ["C", 0.8333, 0.0, 0.2213], ["C", 0.6667, 0.1667, 0.2213], ["C", 0.8333, 0.5, 0.2213], ["C", 0.0, 0.8333, 0.2213], ["C", 0.0, 0.3333, 0.2213], ["H", 0.1667, 0.6667, 0.2434], ["H", 0.3333, 0.0, 0.2434], ["H", 0.1667, 0.1667, 0.2434], ["H", 0.3333, 0.5, 0.2434], ["H", 0.5, 0.8333, 0.2434], ["H", 0.5, 0.3333, 0.2434], ["H", 0.6667, 0.6667, 0.2434], ["H", 0.8333, 0.0, 0.2434], ["H", 0.6667, 0.1667, 0.2434], ["H", 0.8333, 0.5, 0.2434], ["H", 0.0, 0.8333, 0.2434], ["H", 0.0, 0.3333, 0.2434], ["Zn", 0.9639, 0.5047, 0.6697], ["Zn", 0.8542, 0.9424, 0.6814], ["Zn", 0.3422, 0.1961, 0.6704], ["Zn", 0.0376, 0.02, 0.8927], ["O", 0.9432, 0.8221, 0.6924], ["Zn", 0.6568, 0.9879, 0.6254], ["Zn", 0.0093, 0.3214, 0.7851], ["Zn", 0.1709, 0.0223, 0.6236], ["Zn", 0.6329, 0.3529, 0.821], ["Zn", 0.1636, 0.4998, 0.6262], ["Zn", 0.004, 0.8583, 0.731], ["Zn", 0.514, 0.5203, 0.8983], ["N", 0.4781, 0.3608, 0.6471], ["O", 0.3648, 0.9891, 0.9197], ["O", 0.6203, 0.6952, 0.9163], ["Zn", 0.9897, 0.1681, 0.63], ["O", 0.7731, 0.4925, 0.6656], ["Zn", 0.2196, 0.477, 0.8574], ["Zn", 0.7589, 0.635, 0.6898], ["O", 0.3474, 0.6943, 0.7124], ["Zn", 0.2429, 0.7841, 0.7374], ["Zn", 0.1011, 0.2086, 0.6888], ["O", 0.4947, 0.8995, 0.6535], ["O", 0.7192, 0.2278, 0.8225], ["N", 0.8393, 0.1946, 0.7653], ["N", 0.6619, 0.7253, 0.8509], ["Zn", 0.6575, 0.4884, 0.9468], ["Zn", 0.5129, 0.6868, 0.9489], ["O", 0.2647, 0.3942, 0.6982], ["Zn", 0.1651, 0.1259, 0.7821], ["Zn", 0.9313, 0.5546, 0.7313], ["Zn", 0.7927, 0.6409, 0.8474], ["Zn", 0.8465, 0.026, 0.9463], ["Zn", 0.6029, 0.0363, 0.7325], ["Zn", 0.6418, 0.346, 0.6945], ["Zn", 0.3653, 0.4071, 0.7864], ["N", 0.4865, 0.5677, 0.7598], ["Zn", 0.8587, 0.2413, 0.7031], ["O", 0.2331, 0.8399, 0.8626], ["O", 0.4969, 0.51, 0.5989], ["O", 0.8477, 0.0502, 0.8293], ["Zn", 0.5173, 0.802, 0.8386], ["O", 0.3338, 0.031, 0.648], ["O", 0.5698, 0.9393, 0.8708], ["Zn", 0.0482, 0.1988, 0.8403], ["Zn", 0.4952, 0.5368, 0.8402], ["O", 0.1649, 0.8311, 0.9653], ["O", 0.3338, 0.1613, 0.9662], ["O", 0.7733, 0.2828, 0.9075], ["O", 0.1109, 0.6998, 0.6529], ["Zn", 0.9725, 0.4062, 0.8943], ["O", 0.9951, 0.9796, 0.7609], ["O", 0.4594, 0.1828, 0.8655], ["Zn", 0.4392, 0.4804, 0.6716], ["O", 0.006, 0.0086, 0.6009], ["N", 0.67, 0.3279, 0.6042], ["O", 0.3464, 0.6123, 0.8299], ["Zn", 0.2253, 0.6313, 0.8022], ["Zn", 0.9928, 0.6483, 0.9444], ["O", 0.4405, 0.2727, 0.7058], ["N", 0.919, 0.1007, 0.7058], ["O", 0.205, 0.169, 0.9164], ["O", 0.5534, 0.9098, 0.8041], ["O", 0.8355, 0.1697, 0.9669], ["Zn", 0.3504, 0.8466, 0.9465], ["Zn", 0.922, 0.6023, 0.7898], ["O", 0.6568, 0.319, 0.9661], ["Zn", 0.3762, 0.39, 0.7295], ["Zn", 0.3642, 0.1155, 0.7345], ["O", 0.0031, 0.0004, 0.9646], ["O", 0.1441, 0.1505, 0.6526], ["O", 0.817, 0.9705, 0.6441], ["N", 0.9349, 0.7605, 0.8187], ["Zn", 0.1652, 0.5184, 0.9456], ["O", 0.8288, 0.1548, 0.6015], ["O", 0.85, 0.966, 0.9089], ["O", 0.7209, 0.4432, 0.7835], ["O", 0.1681, 0.3369, 0.6016], ["Zn", 0.4931, 0.185, 0.6227], ["O", 0.3264, 0.1689, 0.599], ["Zn", 0.7434, 0.0743, 0.7971], ["O", 0.5139, 0.1058, 0.7589], ["Zn", 0.3298, 0.8523, 0.6262], ["O", 0.4852, 0.4882, 0.9653], ["O", 0.0101, 0.5131, 0.6004], ["O", 0.9829, 0.4783, 0.9676], ["O", 0.3212, 0.2451, 0.7577], ["Zn", 0.1771, 0.5099, 0.7077], ["O", 0.9826, 0.3508, 0.6459], ["N", 0.9796, 0.4473, 0.7072], ["O", 0.6834, 0.8481, 0.9662], ["O", 0.1713, 0.8479, 0.601], ["Zn", 0.3212, 0.2293, 0.8838], ["N", 0.3396, 0.6751, 0.9627], ["O", 0.5087, 0.0107, 0.9671], ["O", 0.592, 0.6696, 0.6886], ["O", 0.0279, 0.8441, 0.9111], ["Zn", 0.6816, 0.8424, 0.8858], ["N", 0.0208, 0.346, 0.8605], ["Zn", 0.3394, 0.1624, 0.8312], ["O", 0.6422, 0.1573, 0.6992], ["O", 0.0218, 0.4983, 0.8031], ["O", 0.3484, 0.574, 0.648], ["Zn", 0.3343, 0.3414, 0.6206], ["Zn", 0.4801, 0.6629, 0.6176], ["O", 0.5441, 0.3715, 0.9156], ["Zn", 0.2996, 0.3043, 0.9463], ["Zn", 0.1676, 0.9901, 0.9399], ["Zn", 0.7082, 0.2703, 0.7685], ["Zn", 0.9977, 0.6788, 0.6203], ["Zn", 0.8319, 0.8675, 0.8252], ["Zn", 0.3995, 0.9677, 0.7897], ["Zn", 0.6404, 0.5235, 0.7574], ["Zn", 0.9074, 0.4005, 0.8374], ["Zn", 0.4931, 0.1561, 0.9432], ["Zn", 0.6686, 0.4868, 0.6273], ["N", 0.0355, 0.7214, 0.7543], ["N", 0.2496, 0.0091, 0.8039], ["Zn", 0.13, 0.7421, 0.8939], ["Zn", 0.4105, 0.9864, 0.8805], ["Zn", 0.1393, 0.8404, 0.6813], ["N", 0.8288, 0.656, 0.9611], ["O", 0.7631, 0.4552, 0.8545], ["N", 0.0777, 0.5784, 0.9161], ["O", 0.3214, 0.7644, 0.773], ["Zn", 0.5292, 0.6944, 0.7252], ["Zn", 0.7107, 0.1003, 0.851], ["Zn", 0.8283, 0.837, 0.6194], ["Zn", 0.1266, 0.8883, 0.8377], ["Zn", 0.4343, 0.7312, 0.6757], ["N", 0.8244, 0.6672, 0.6055], ["Zn", 0.4469, 0.0044, 0.6828], ["Zn", 0.0663, 0.8619, 0.7847], ["Zn", 0.8202, 0.3145, 0.9456], ["O", 0.6429, 0.8884, 0.7427], ["O", 0.1394, 0.0928, 0.8568], ["O", 0.5, 0.0007, 0.6012], ["O", 0.3641, 0.4296, 0.8726], ["Zn", 0.8396, 0.7896, 0.9317], ["Zn", 0.8694, 0.0477, 0.7446], ["Zn", 0.8376, 0.3334, 0.6196], ["N", 0.2824, 0.9401, 0.7102], ["Zn", 0.6451, 0.3226, 0.8861], ["O", 0.6492, 0.8269, 0.6], ["O", 0.155, 0.2883, 0.8015], ["O", 0.4591, 0.3691, 0.8186], ["Zn", 0.5092, 0.7629, 0.7742], ["O", 0.1655, 0.347, 0.9652], ["O", 0.3199, 0.6777, 0.6], ["O", 0.7307, 0.512, 0.7236]]}, "structure_after_r2scan": {"lattice_angstrom": [[9.228, 5.328, 0.0], [-9.228, 5.328, 0.0], [0.0, 0.0, 48.363]], "sites_fractional": [["Si", 0.0009, 0.5024, 0.5662], ["Si", 0.1667, 0.8362, 0.5664], ["Si", 0.0006, 0.0014, 0.5665], ["Si", 0.166, 0.3347, 0.5671], ["Si", 0.3289, 0.6692, 0.5662], ["Si", 0.3322, 0.1671, 0.5653], ["Si", 0.4986, 0.5001, 0.5657], ["Si", 0.6618, 0.8315, 0.5658], ["Si", 0.4996, 0.0017, 0.5674], ["Si", 0.6697, 0.3333, 0.5683], ["Si", 0.8303, 0.6657, 0.5692], ["Si", 0.8307, 0.1628, 0.5671], ["C", 0.165, 0.669, 0.5532], ["C", 0.3337, 0.0008, 0.5536], ["C", 0.1657, 0.1684, 0.5535], ["C", 0.3311, 0.5018, 0.5538], ["C", 0.4975, 0.8345, 0.5537], ["C", 0.5013, 0.3337, 0.554], ["C", 0.6663, 0.667, 0.5539], ["C", 0.8318, 0.998, 0.554], ["C", 0.6664, 0.1658, 0.5541], ["C", 0.8332, 0.5017, 0.5545], ["C", 0.998, 0.833, 0.5545], ["C", 0.9981, 0.3324, 0.5545], ["Si", 0.1663, 0.6672, 0.5144], ["Si", 0.3337, 0.9999, 0.5145], ["Si", 0.1663, 0.1671, 0.5145], ["Si", 0.3326, 0.5002, 0.5147], ["Si", 0.4995, 0.8337, 0.5146], ["Si", 0.5007, 0.3333, 0.5148], ["Si", 0.6673, 0.6667, 0.5148], ["Si", 0.833, 0.9995, 0.5147], ["Si", 0.6665, 0.1665, 0.515], ["Si", 0.8331, 0.5005, 0.5151], ["Si", 0.9991, 0.8326, 0.515], ["Si", 0.9994, 0.3329, 0.5149], ["C", 0.1667, 0.5, 0.5017], ["C", 0.3333, 0.8333, 0.5017], ["C", 0.1667, 1.0, 0.5017], ["C", 0.3333, 0.3333, 0.5017], ["C", 0.5, 0.6667, 0.5017], ["C", 0.5, 0.1667, 0.5017], ["C", 0.6667, 0.5, 0.5017], ["C", 0.8333, 0.8333, 0.5017], ["C", 0.6667, 1.0, 0.5017], ["C", 0.8333, 0.3333, 0.5017], ["C", 0.0, 0.6667, 0.5017], ["C", 0.0, 0.1667, 0.5017], ["Si", 0.1667, 0.5, 0.4625], ["Si", 0.3333, 0.8333, 0.4625], ["Si", 0.1667, 1.0, 0.4625], ["Si", 0.3333, 0.3333, 0.4625], ["Si", 0.5, 0.6667, 0.4625], ["Si", 0.5, 0.1667, 0.4625], ["Si", 0.6667, 0.5, 0.4625], ["Si", 0.8333, 0.8333, 0.4625], ["Si", 0.6667, 1.0, 0.4625], ["Si", 0.8333, 0.3333, 0.4625], ["Si", 0.0, 0.6667, 0.4625], ["Si", 0.0, 0.1667, 0.4625], ["C", 0.1667, 0.6667, 0.4495], ["C", 0.3333, 0.0, 0.4495], ["C", 0.1667, 0.1667, 0.4495], ["C", 0.3333, 0.5, 0.4495], ["C", 0.5, 0.8333, 0.4495], ["C", 0.5, 0.3333, 0.4495], ["C", 0.6667, 0.6667, 0.4495], ["C", 0.8333, 0.0, 0.4495], ["C", 0.6667, 0.1667, 0.4495], ["C", 0.8333, 0.5, 0.4495], ["C", 0.0, 0.8333, 0.4495], ["C", 0.0, 0.3333, 0.4495], ["Si", 0.1667, 0.6667, 0.4104], ["Si", 0.3333, 0.0, 0.4104], ["Si", 0.1667, 0.1667, 0.4104], ["Si", 0.3333, 0.5, 0.4104], ["Si", 0.5, 0.8333, 0.4104], ["Si", 0.5, 0.3333, 0.4104], ["Si", 0.6667, 0.6667, 0.4104], ["Si", 0.8333, 0.0, 0.4104], ["Si", 0.6667, 0.1667, 0.4104], ["Si", 0.8333, 0.5, 0.4104], ["Si", 0.0, 0.8333, 0.4104], ["Si", 0.0, 0.3333, 0.4104], ["C", 1.0, 0.5, 0.3975], ["C", 0.1667, 0.8333, 0.3975], ["C", 0.0, 0.0, 0.3975], ["C", 0.1667, 0.3333, 0.3975], ["C", 0.3333, 0.6667, 0.3975], ["C", 0.3333, 0.1667, 0.3975], ["C", 0.5, 0.5, 0.3975], ["C", 0.6667, 0.8333, 0.3975], ["C", 0.5, 1.0, 0.3975], ["C", 0.6667, 0.3333, 0.3975], ["C", 0.8333, 0.6667, 0.3975], ["C", 0.8333, 0.1667, 0.3975], ["Si", 1.0, 0.5, 0.3584], ["Si", 0.1667, 0.8333, 0.3584], ["Si", 0.0, 0.0, 0.3584], ["Si", 0.1667, 0.3333, 0.3584], ["Si", 0.3333, 0.6667, 0.3584], ["Si", 0.3333, 0.1667, 0.3584], ["Si", 0.5, 0.5, 0.3584], ["Si", 0.6667, 0.8333, 0.3584], ["Si", 0.5, 1.0, 0.3584], ["Si", 0.6667, 0.3333, 0.3584], ["Si", 0.8333, 0.6667, 0.3584], ["Si", 0.8333, 0.1667, 0.3584], ["C", 0.1667, 0.6667, 0.3453], ["C", 0.3333, 0.0, 0.3453], ["C", 0.1667, 0.1667, 0.3453], ["C", 0.3333, 0.5, 0.3453], ["C", 0.5, 0.8333, 0.3453], ["C", 0.5, 0.3333, 0.3453], ["C", 0.6667, 0.6667, 0.3453], ["C", 0.8333, 0.0, 0.3453], ["C", 0.6667, 0.1667, 0.3453], ["C", 0.8333, 0.5, 0.3453], ["C", 0.0, 0.8333, 0.3453], ["C", 0.0, 0.3333, 0.3453], ["H", 0.1667, 0.6667, 0.3232], ["H", 0.3333, 0.0, 0.3232], ["H", 0.1667, 0.1667, 0.3232], ["H", 0.3333, 0.5, 0.3232], ["H", 0.5, 0.8333, 0.3232], ["H", 0.5, 0.3333, 0.3232], ["H", 0.6667, 0.6667, 0.3232], ["H", 0.8333, 0.0, 0.3232], ["H", 0.6667, 0.1667, 0.3232], ["H", 0.8333, 0.5, 0.3232], ["H", 0.0, 0.8333, 0.3232], ["H", 0.0, 0.3333, 0.3232], ["Si", 0.9966, 0.4949, 0.0012], ["Si", 0.1664, 0.8315, 0.9996], ["Si", 0.0015, 0.9991, 0.9989], ["Si", 0.1653, 0.3348, 0.9996], ["Si", 0.3362, 0.6683, 0.9987], ["Si", 0.3333, 0.1629, 0.0006], ["Si", 0.4963, 0.4961, 0.9998], ["Si", 0.6705, 0.836, 0.9998], ["Si", 0.5033, 0.001, 0.0006], ["Si", 0.6654, 0.3288, 0.0008], ["Si", 0.833, 0.6649, 0.9972], ["Si", 0.8343, 0.1658, 0.0009], ["C", 0.1663, 0.6646, 0.0122], ["C", 0.3331, 0.9974, 0.0131], ["C", 0.1673, 0.1671, 0.0121], ["C", 0.3329, 0.5, 0.0126], ["C", 0.5021, 0.8334, 0.0128], ["C", 0.4995, 0.3313, 0.0128], ["C", 0.6661, 0.6647, 0.0115], ["C", 0.8364, 0.0003, 0.0129], ["C", 0.6684, 0.1663, 0.0138], ["C", 0.8312, 0.4988, 0.0126], ["C", 0.9992, 0.8313, 0.0119], ["C", 1.0, 0.3316, 0.0137], ["Si", 0.1669, 0.6664, 0.0517], ["Si", 0.3329, 0.9992, 0.052], ["Si", 0.1665, 0.1667, 0.0516], ["Si", 0.3333, 0.5003, 0.0518], ["Si", 0.5002, 0.833, 0.0518], ["Si", 0.4999, 0.3331, 0.052], ["Si", 0.6667, 0.6661, 0.0513], ["Si", 0.834, 0.0, 0.052], ["Si", 0.6671, 0.1666, 0.0524], ["Si", 0.8327, 0.5002, 0.0518], ["Si", 0.9993, 0.8326, 0.0514], ["Si", 0.0002, 0.3329, 0.0523], ["C", 0.1667, 0.5, 0.065], ["C", 0.3333, 0.8333, 0.065], ["C", 0.1667, 1.0, 0.065], ["C", 0.3333, 0.3333, 0.065], ["C", 0.5, 0.6667, 0.065], ["C", 0.5, 0.1667, 0.065], ["C", 0.6667, 0.5, 0.065], ["C", 0.8333, 0.8333, 0.065], ["C", 0.6667, 1.0, 0.065], ["C", 0.8333, 0.3333, 0.065], ["C", 0.0, 0.6667, 0.065], ["C", 0.0, 0.1667, 0.065], ["Si", 0.1667, 0.5, 0.1041], ["Si", 0.3333, 0.8333, 0.1041], ["Si", 0.1667, 1.0, 0.1041], ["Si", 0.3333, 0.3333, 0.1041], ["Si", 0.5, 0.6667, 0.1041], ["Si", 0.5, 0.1667, 0.1041], ["Si", 0.6667, 0.5, 0.1041], ["Si", 0.8333, 0.8333, 0.1041], ["Si", 0.6667, 1.0, 0.1041], ["Si", 0.8333, 0.3333, 0.1041], ["Si", 0.0, 0.6667, 0.1041], ["Si", 0.0, 0.1667, 0.1041], ["C", 0.1667, 0.6667, 0.1172], ["C", 0.3333, 0.0, 0.1172], ["C", 0.1667, 0.1667, 0.1172], ["C", 0.3333, 0.5, 0.1172], ["C", 0.5, 0.8333, 0.1172], ["C", 0.5, 0.3333, 0.1172], ["C", 0.6667, 0.6667, 0.1172], ["C", 0.8333, 0.0, 0.1172], ["C", 0.6667, 0.1667, 0.1172], ["C", 0.8333, 0.5, 0.1172], ["C", 0.0, 0.8333, 0.1172], ["C", 0.0, 0.3333, 0.1172], ["Si", 0.1667, 0.6667, 0.1562], ["Si", 0.3333, 0.0, 0.1562], ["Si", 0.1667, 0.1667, 0.1562], ["Si", 0.3333, 0.5, 0.1562], ["Si", 0.5, 0.8333, 0.1562], ["Si", 0.5, 0.3333, 0.1562], ["Si", 0.6667, 0.6667, 0.1562], ["Si", 0.8333, 0.0, 0.1562], ["Si", 0.6667, 0.1667, 0.1562], ["Si", 0.8333, 0.5, 0.1562], ["Si", 0.0, 0.8333, 0.1562], ["Si", 0.0, 0.3333, 0.1562], ["C", 1.0, 0.5, 0.1691], ["C", 0.1667, 0.8333, 0.1691], ["C", 0.0, 0.0, 0.1691], ["C", 0.1667, 0.3333, 0.1691], ["C", 0.3333, 0.6667, 0.1691], ["C", 0.3333, 0.1667, 0.1691], ["C", 0.5, 0.5, 0.1691], ["C", 0.6667, 0.8333, 0.1691], ["C", 0.5, 1.0, 0.1691], ["C", 0.6667, 0.3333, 0.1691], ["C", 0.8333, 0.6667, 0.1691], ["C", 0.8333, 0.1667, 0.1691], ["Si", 1.0, 0.5, 0.2082], ["Si", 0.1667, 0.8333, 0.2082], ["Si", 0.0, 0.0, 0.2082], ["Si", 0.1667, 0.3333, 0.2082], ["Si", 0.3333, 0.6667, 0.2082], ["Si", 0.3333, 0.1667, 0.2082], ["Si", 0.5, 0.5, 0.2082], ["Si", 0.6667, 0.8333, 0.2082], ["Si", 0.5, 1.0, 0.2082], ["Si", 0.6667, 0.3333, 0.2082], ["Si", 0.8333, 0.6667, 0.2082], ["Si", 0.8333, 0.1667, 0.2082], ["C", 0.1667, 0.6667, 0.2213], ["C", 0.3333, 0.0, 0.2213], ["C", 0.1667, 0.1667, 0.2213], ["C", 0.3333, 0.5, 0.2213], ["C", 0.5, 0.8333, 0.2213], ["C", 0.5, 0.3333, 0.2213], ["C", 0.6667, 0.6667, 0.2213], ["C", 0.8333, 0.0, 0.2213], ["C", 0.6667, 0.1667, 0.2213], ["C", 0.8333, 0.5, 0.2213], ["C", 0.0, 0.8333, 0.2213], ["C", 0.0, 0.3333, 0.2213], ["H", 0.1667, 0.6667, 0.2434], ["H", 0.3333, 0.0, 0.2434], ["H", 0.1667, 0.1667, 0.2434], ["H", 0.3333, 0.5, 0.2434], ["H", 0.5, 0.8333, 0.2434], ["H", 0.5, 0.3333, 0.2434], ["H", 0.6667, 0.6667, 0.2434], ["H", 0.8333, 0.0, 0.2434], ["H", 0.6667, 0.1667, 0.2434], ["H", 0.8333, 0.5, 0.2434], ["H", 0.0, 0.8333, 0.2434], ["H", 0.0, 0.3333, 0.2434], ["Zn", 0.9702, 0.497, 0.67], ["Zn", 0.8697, 0.9407, 0.6815], ["Zn", 0.3494, 0.181, 0.6697], ["Zn", 0.046, 0.0178, 0.893], ["O", 0.9573, 0.8179, 0.6913], ["Zn", 0.658, 0.9866, 0.6258], ["Zn", 0.02, 0.3099, 0.7848], ["Zn", 0.1657, 0.0158, 0.6229], ["Zn", 0.6439, 0.3416, 0.8227], ["Zn", 0.1672, 0.5018, 0.6266], ["Zn", 0.0558, 0.8713, 0.7286], ["Zn", 0.5153, 0.51, 0.8997], ["N", 0.4816, 0.3464, 0.6463], ["O", 0.3773, 0.9839, 0.9182], ["O", 0.6215, 0.6893, 0.9161], ["Zn", 0.9903, 0.1658, 0.6291], ["O", 0.7783, 0.4829, 0.666], ["Zn", 0.2152, 0.4564, 0.8596], ["Zn", 0.7743, 0.6316, 0.6901], ["O", 0.3668, 0.6965, 0.7119], ["Zn", 0.2547, 0.7715, 0.7387], ["Zn", 0.1143, 0.2117, 0.6876], ["O", 0.4959, 0.9016, 0.6546], ["O", 0.7299, 0.2169, 0.825], ["N", 0.8445, 0.1797, 0.7663], ["N", 0.6715, 0.7186, 0.851], ["Zn", 0.6601, 0.486, 0.9476], ["Zn", 0.5143, 0.6833, 0.9487], ["O", 0.2804, 0.3932, 0.6991], ["Zn", 0.1906, 0.1226, 0.782], ["Zn", 0.9407, 0.55, 0.7311], ["Zn", 0.8029, 0.6347, 0.8478], ["Zn", 0.845, 0.0232, 0.9465], ["Zn", 0.6359, 0.0366, 0.7354], ["Zn", 0.6511, 0.3367, 0.6948], ["Zn", 0.3875, 0.4035, 0.7869], ["N", 0.5024, 0.5632, 0.7601], ["Zn", 0.8731, 0.2372, 0.7028], ["O", 0.2547, 0.8413, 0.8627], ["O", 0.495, 0.5022, 0.5994], ["O", 0.8689, 0.0437, 0.8291], ["Zn", 0.5313, 0.8048, 0.8401], ["O", 0.2914, 0.9945, 0.6509], ["O", 0.6034, 0.9531, 0.8702], ["Zn", 0.0708, 0.1899, 0.8382], ["Zn", 0.4986, 0.5298, 0.8419], ["O", 0.1681, 0.8312, 0.9652], ["O", 0.3342, 0.1586, 0.9662], ["O", 0.7877, 0.2774, 0.9072], ["O", 0.1167, 0.6824, 0.6514], ["Zn", 0.9862, 0.4093, 0.894], ["O", 0.0254, 0.9814, 0.7591], ["O", 0.4738, 0.1817, 0.8658], ["Zn", 0.449, 0.4704, 0.6713], ["O", 0.0039, 0.0063, 0.6008], ["N", 0.6786, 0.3313, 0.6036], ["O", 0.3514, 0.6074, 0.8344], ["Zn", 0.2429, 0.6226, 0.8041], ["Zn", 0.9976, 0.6474, 0.9441], ["O", 0.4474, 0.2573, 0.7051], ["N", 0.9367, 0.099, 0.7063], ["O", 0.2116, 0.1659, 0.9168], ["O", 0.5626, 0.8984, 0.8045], ["O", 0.8359, 0.168, 0.9669], ["Zn", 0.3552, 0.8457, 0.9466], ["Zn", 0.9391, 0.5941, 0.7893], ["O", 0.6587, 0.317, 0.9661], ["Zn", 0.3898, 0.3798, 0.7292], ["Zn", 0.3835, 0.1087, 0.7352], ["O", 0.0027, 0.9991, 0.9648], ["O", 0.1552, 0.1648, 0.6507], ["O", 0.8184, 0.9665, 0.645], ["N", 0.9482, 0.7532, 0.8189], ["Zn", 0.1686, 0.5175, 0.9459], ["O", 0.8275, 0.1509, 0.6015], ["O", 0.8573, 0.9625, 0.9094], ["O", 0.7348, 0.4361, 0.7847], ["O", 0.1681, 0.3367, 0.6016], ["Zn", 0.4993, 0.1925, 0.6208], ["O", 0.3262, 0.1638, 0.5993], ["Zn", 0.7499, 0.0712, 0.8004], ["O", 0.5271, 0.0939, 0.7599], ["Zn", 0.3289, 0.85, 0.6265], ["O", 0.4856, 0.4841, 0.965], ["O", 0.012, 0.5101, 0.6003], ["O", 0.9857, 0.4788, 0.9673], ["O", 0.3507, 0.2453, 0.7585], ["Zn", 0.1942, 0.5122, 0.7073], ["O", 0.9849, 0.3451, 0.6458], ["N", 0.9945, 0.4439, 0.7075], ["O", 0.6836, 0.846, 0.966], ["O", 0.1703, 0.8432, 0.6007], ["Zn", 0.3339, 0.2188, 0.8852], ["N", 0.3423, 0.6737, 0.9628], ["O", 0.5096, 0.0099, 0.9672], ["O", 0.6019, 0.6606, 0.6879], ["O", 0.0358, 0.8432, 0.9115], ["Zn", 0.6909, 0.836, 0.8859], ["N", 0.0093, 0.3153, 0.8609], ["Zn", 0.3536, 0.1528, 0.8319], ["O", 0.6523, 0.1473, 0.701], ["O", 0.0379, 0.4894, 0.8033], ["O", 0.357, 0.5674, 0.6483], ["Zn", 0.3293, 0.3337, 0.6214], ["Zn", 0.4815, 0.6574, 0.617], ["O", 0.5554, 0.3656, 0.9155], ["Zn", 0.297, 0.301, 0.9471], ["Zn", 0.1638, 0.9887, 0.9417], ["Zn", 0.7185, 0.2625, 0.77], ["Zn", 0.9992, 0.6731, 0.6199], ["Zn", 0.8414, 0.8571, 0.8255], ["Zn", 0.4097, 0.9548, 0.7903], ["Zn", 0.6561, 0.518, 0.7583], ["Zn", 0.9189, 0.3972, 0.8366], ["Zn", 0.4918, 0.1519, 0.9431], ["Zn", 0.6737, 0.4849, 0.627], ["N", 0.0476, 0.7135, 0.7546], ["N", 0.2617, 0.0011, 0.8041], ["Zn", 0.1527, 0.7566, 0.8954], ["Zn", 0.4391, 0.987, 0.8797], ["Zn", 0.1518, 0.8387, 0.6781], ["N", 0.8326, 0.6547, 0.9609], ["O", 0.7794, 0.4521, 0.8552], ["N", 0.0878, 0.5806, 0.9155], ["O", 0.3335, 0.7496, 0.7739], ["Zn", 0.5435, 0.6871, 0.7251], ["Zn", 0.7809, 0.1258, 0.8578], ["Zn", 0.8277, 0.8344, 0.6195], ["Zn", 0.1404, 0.8786, 0.8378], ["Zn", 0.4542, 0.7294, 0.6748], ["N", 0.8262, 0.6659, 0.6058], ["Zn", 0.4525, 0.9905, 0.6871], ["Zn", 0.0703, 0.8546, 0.7844], ["Zn", 0.823, 0.3144, 0.9458], ["O", 0.6628, 0.8775, 0.7434], ["O", 0.1544, 0.0859, 0.8573], ["O", 0.4983, 0.0028, 0.602], ["O", 0.3659, 0.4185, 0.8739], ["Zn", 0.8447, 0.7892, 0.9323], ["Zn", 0.8905, 0.0413, 0.7451], ["Zn", 0.8429, 0.3325, 0.6192], ["N", 0.2777, 0.9262, 0.7124], ["Zn", 0.659, 0.3191, 0.8864], ["O", 0.6497, 0.8262, 0.6004], ["O", 0.1721, 0.284, 0.8008], ["O", 0.4728, 0.3642, 0.8201], ["Zn", 0.5267, 0.7564, 0.7746], ["O", 0.1642, 0.3443, 0.9653], ["O", 0.3222, 0.6765, 0.6005], ["O", 0.7381, 0.5021, 0.7237]]}, "definitions": "The barrier for holes is the channel's valence edge less the insulator's, and that for electrons is the insulator's conduction edge less the channel's. By our own rule, the glass's valence edge passes over one filled level for every 20 anions, which in oxides usually puts it 0.2 to 0.7 eV under the highest, and with nitrogen can put it further. Its conduction edge passes over up to as many empty levels that are spread over fewer than ten atoms.", "run_times": ["r²SCAN and HSE06 on the channel's crystal (8 atoms): 8 s on 16 vCPUs (Intel Xeon).", "melt, quench and vibrations of the glass with PET-MAD, 6 runs (147 atoms): 2,649 to 4,424 s each on 4 vCPUs (AMD EPYC).", "r²SCAN relaxation of the glass in the DFT code, with no result: 371 s on 16 vCPUs (AMD EPYC).", "r²SCAN relaxation of the glass in the DFT code, 5 runs (147 atoms): 238 to 810 s each on 16 vCPUs (AMD EPYC, Intel Xeon).", "levels of the glass in the DFT code, once with HSE06 and twice with dielectric-dependent PBE0, 5 runs (147 atoms): 733 to 990 s each on 16 vCPUs (AMD EPYC).", "melt and quench of the insulator on the channel with PET-MAD, 10 runs (318 atoms): 708 to 2,526 s each on 16 vCPUs (AMD EPYC, Intel Xeon).", "r²SCAN relaxation of the stack in the DFT code, 10 runs (414 atoms): 269 to 983 s each on 16 vCPUs (AMD EPYC, Intel Xeon)."]}